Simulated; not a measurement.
{"formula": "Rb2WO4", "space_group": "C2/m", "property": "point defect", "of": {"defect": "O vacancy", "site": ["O", "4i", 0.1746, 0, 0.6258]}, "method": {"name": "HSE06 supercell at one k-point, with the atoms held where r²SCAN left them after a search in PBEsol, and corrected for its size", "program": "VASP 6.6.1, with our DFT code for the band gap and the permittivities, and pydefect 0.10.1 for the correction", "known_error": "Seven anion vacancies' levels were 0.5 eV from measured ones on average."}, "notes": ["VASP then ran HSE06 on six of the defect's structures and on the perfect cell, with the atoms held. Those are the states that were stable in r²SCAN or might become so, and the hybrid hasn't tested any other charge. The valence-band top is the perfect cell's highest level, moved by r²SCAN's step from its k-point to the true top, and the gap of 6.2 eV is HSE06's by our DFT code. These values leave out spin–orbit coupling, which hardly changes the ground state's gap.", "Only the nearest neighbours are listed, so longer bonds may be left out.", "In such a compound of W, HSE06's gap may be too wide as well as too narrow, and the levels' depths err with it.", "The remaining notes are on the crystal's structure and ground state.", "In a wide-gap oxide of Ti, V, Nb, Ta, Mo or W, the gap in r²SCAN is typically 0 to 15% below the measured edge of absorption, by our tests."], "caution": "Some of these results are doubtful; see the notes after them.", "structure": {"cell": {"a": 12.874, "b": 6.27, "c": 7.874, "beta": 115.82}, "sites": [["Rb", "4i", 0.0104, 0, 0.2368], ["Rb", "4i", 0.3444, 0, 0.2553], ["W", "4i", 0.3257, 0, 0.7774], ["O", "4i", 0.1746, 0, 0.6258], ["O", "4i", 0.4097, 0, 0.6472], ["O", "8j", 0.1421, 0.2681, 0.0782]], "relaxed_in": "r²SCAN", "starting_structure": "a measured one from the Crystallography Open Database"}, "values": {"host_band_gap_eV": 6.17, "stable_charges": [2, 0], "transition_levels": [{"charges": "+2/0", "above_valence_band_eV": 3.11, "below_conduction_band_eV": 3.07}]}, "ground_state": {"method": "r²SCAN", "program": "our DFT code", "energy_above_hull_meV_per_atom": 0, "magnetic_order": "none"}, "notes_on_the_results": {"notes": ["Charges from +2 to −4 were calculated, in a supercell of 56 atoms whose images lie 10.1 Å apart. There, at one mean-value k-point, away from Γ, VASP relaxed 17 defect structures with PBEsol, and then, with r²SCAN, the best at each charge that the defect held. A relaxation stops, often at its first step in the second functional, once it is predicted to gain under 4 meV more in the first or 8 meV in the second, and that gain is counted. One that runs out of steps may have up to 50 meV left. The size correction (after Kumagai and Oba) uses a static permittivity of 5.0 to 8.0 by axis. Of two sites it is on the one that is lowest at a charge of +2, by 0.03 eV in PBEsol. Its other charges were started only there, and on another site its levels may differ.", "As the Fermi level rises through the gap, the defect's charge goes from +2 to 0. (+2/0) lies 3.11 eV above the valence-band top and 3.07 eV below the conduction-band bottom. It takes more than one electron at once (negative U), and there the charge +1 lies 0.68 eV higher. No negative state was found to be stable in the gap (though the crossing (0/−1) lies only 0.19 eV inside the conduction band).", "Counting from the valence-band top, the study from r²SCAN's energies, in the same gap, has (+2/0) at 3.04 eV.", "At a charge of +2, one O atom nearby moves 2.3 Å towards the site, and then has 1 W at 1.75 Å, while 4 other O atoms move 1.4 to 2.3 Å towards the site. At a charge of 0, its nearest W (at first 1.79 Å away) moves about 0.25 Å outwards.", "At a charge of −2, HSE06 leaves a force of 0.7 eV/Å, net of any in the perfect cell, on an atom of a localised state that misses being stable by 0.26 eV, so that state might gain up to some tenths of an eV by relaxing.", "It didn't settle on every site, so a lower one may have been missed."]}, "run_times": {"this_property": ["Our DFT code, r²SCAN single point (14 atoms, 36 k-points): 11 s on 4 vCPUs (Intel Xeon Platinum 8259CL).", "Our DFT code, HSE06 single point with band energies (14 atoms, 3×3×3 k-mesh, bands at 3 k-points): 88 s on 16 vCPUs (Intel Xeon).", "Our DFT code, r²SCAN single point with band energies (14 atoms, 75 k-points, bands at 4 k-points): 16 s on 4 vCPUs (Intel Xeon 6975P-C).", "Our DFT code, r²SCAN DFPT Γ-point phonons, permittivity and Born charges with their ground state (14 atoms, 36 k-points, further k-points of its own for the field's response): 51 s on 4 vCPUs (Intel Xeon 6975P-C).", "pydefect, finite-size charge corrections, 27 runs: 2 to 3 s each on 4 vCPUs, summing to 61 s.", "Its runs, timed or not, include those on the perfect crystal, and the semilocal search for the defect's structures."]}}